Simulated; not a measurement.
{"formula": "TiSiO4", "space_group": "F-43m", "property": "lattice thermal conductivity", "of": {"temperature_K": 300}, "method": {"name": "the phonons' Boltzmann equation by relaxation times, with three-phonon and isotope scattering, and wave-like tunnelling between branches, on forces from r²SCAN", "program": "The DFT code and phono3py 4.13, with our own scripts for the force constants", "known_error": "In our tests near 300 K, some in PBEsol, crystals that were too anharmonic for this method or had imaginary modes came out at 0.3 to 4 times the measured value."}, "notes": ["The crystal is taken as perfectly ordered, and any mixing of its elements on one kind of site, as in a solid solution, would usually lower the conductivity, and greatly if their masses differ widely.", "The remaining notes are on the crystal's structure and ground state.", "In a wide-gap oxide of Ti, V, Nb, Ta, Mo or W, the gap in r²SCAN is typically 0 to 15% below the measured edge of absorption, by our tests."], "caution": "Some of these results are doubtful; see the notes after them.", "values": {"conductivity_W_per_m_K": null}, "structure": {"cell": {"a": 7.89}, "sites": [["Ti", "4a", 0, 0, 0], ["Si", "4c", 0.25, 0.25, 0.25], ["O", "16e", 0.1316, 0.1316, 0.1316]], "relaxed_in": "r²SCAN", "starting_structure": "a calculated one from the Alexandria database"}, "ground_state": {"method": "r²SCAN", "program": "dft", "energy_above_hull_meV_per_atom": 85, "magnetic_order": "none"}, "notes_on_the_results": {"notes": ["The conductivity isn't settled, since the fitted force constants give imaginary phonons, among them one of 25i cm⁻¹ at Γ, with 100% of its kinetic energy on O, so the crystal may be unstable at 0 K in this method, though the error from the fit or the k-points can be as large in a soft mode.", "With the imaginary modes simply left out, phono3py gives 5.4 W/(m K) at 300 K, as a mean over directions. That is by relaxation times and tunnelling, and without four-phonon scattering. It may be far off, and counts as no value. In our test in DFT, five real crystals with modes of up to 110i cm⁻¹ came out at 0.3 to 1.9 times their measured conductivities.", "Its harmonic spectrum, by frozen waves, leaves it unsettled whether any mode is imaginary. The lowest came out at 14i cm⁻¹ at Γ."]}, "run_times": {"this_property": ["Drawing of randomly displaced supercells: 1 s on 4 vCPUs (AMD EPYC).", "r²SCAN single point, 96 runs: from 7 s (18 atoms, 9 k-points) to 20 s (30 atoms, 12 k-points) on 4 vCPUs (AMD EPYC), summing to 21 min.", "r²SCAN DFPT permittivity and Born charges with their ground state (6 atoms, 4×4×4 k-mesh, further k-points of its own for the field's response): 7 s on 4 vCPUs (Intel Xeon Platinum 8488C).", "phono3py, harmonic phonons, after a fit of force constants to given forces (6 atoms, 2,197 q-points): 7 s on 16 vCPUs (AMD EPYC).", "phono3py, phonon Boltzmann transport by relaxation times with three-phonon scattering, after a fit of force constants to given forces (6 atoms, 2,197 q-points): 36 s on 16 vCPUs (AMD EPYC).", "Together these used 95 vCPU-minutes."]}}